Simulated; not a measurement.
{"material": "amorphous Sb₁₉Ge₁₆Se₄₃Te₂₂", "nominal_atomic_percent": {"Ge": 16.0, "Sb": 19.0, "Se": 43.0, "Te": 22.0}, "how_its_cells_were_made": "A learned potential (a NEP) cooled 6 melts of about 100 atoms (starting temperature 1200 K) at 0.7 K/ps, under 0.3 GPa, and another, PET-MAD, annealed them. VASP, in r²SCAN+rVV10 without spin, then relaxed each glass's atoms and volume at 0 K. The melts were cooled under a load, which was chosen to bring six trial glasses near their measured densities. So fast a quench leaves more disorder than a real glass has, and the composition may really crystallise or unmix.", "cell": "Number 4 of 6. One cell's values scatter about the glass's.", "atoms_in_the_cell": {"Ge": 16, "Sb": 20, "Se": 44, "Te": 22}, "structure": {"method": "A learned potential's quench, last relaxed in r²SCAN+rVV10 by our DFT code.", "cubic_cell_side_angstrom": 14.834, "positions_angstrom": {"Ge": [[3.15, 12.11, 4.03], [13.78, 3.78, 10.7], [12.25, 10.71, 14.14], [8.93, 12.41, 0.01], [3.26, 7.78, 1.81], [6.11, 7.42, 3.35], [3.15, 4.64, 6.45], [10.93, 4.64, 13.01], [2.77, 9.31, 13.18], [4.34, 8.36, 6.67], [8.63, 5.14, 1.2], [0.81, 12.32, 13.81], [12.37, 9.58, 6.4], [6.72, 5.17, 12.8], [5.86, 10.79, 5.71], [11.55, 6.26, 6.61]], "Sb": [[5.5, 3.28, 10.4], [9.13, 0.39, 9.21], [5.94, 1.52, 13.55], [11.27, 9.21, 2.1], [10.02, 11.37, 8.72], [14.72, 3.47, 2.25], [9.0, 14.3, 3.18], [1.45, 0.7, 6.03], [1.09, 5.89, 13.92], [2.31, 11.84, 7.63], [5.03, 1.83, 6.77], [7.44, 13.98, 6.35], [13.37, 3.47, 6.19], [6.57, 10.19, 13.09], [12.68, 6.78, 8.97], [0.42, 13.98, 9.99], [12.72, 14.38, 0.95], [0.57, 1.21, 13.58], [9.45, 8.65, 11.42], [0.19, 7.42, 4.95]], "Se": [[12.71, 6.03, 4.51], [2.0, 13.59, 12.18], [0.83, 2.48, 11.17], [5.27, 9.97, 8.1], [1.19, 4.63, 5.17], [10.32, 8.32, 6.4], [3.58, 7.28, 14.26], [12.79, 11.33, 1.53], [1.83, 3.71, 0.21], [4.84, 3.75, 5.03], [10.4, 11.8, 13.1], [4.88, 0.89, 11.26], [13.36, 2.17, 0.35], [14.1, 8.58, 7.79], [11.9, 11.78, 6.94], [10.63, 4.1, 6.83], [8.21, 11.58, 5.87], [6.82, 12.7, 13.81], [4.38, 5.89, 2.72], [0.15, 11.57, 9.27], [6.36, 7.51, 5.7], [3.92, 0.34, 14.79], [11.84, 8.4, 14.48], [2.16, 10.72, 0.13], [7.06, 13.68, 8.9], [4.35, 10.35, 11.78], [9.81, 0.31, 6.7], [9.47, 14.68, 0.64], [14.53, 4.95, 8.76], [3.36, 6.55, 7.87], [2.66, 14.28, 8.64], [13.93, 11.24, 12.52], [11.48, 9.69, 10.19], [4.44, 12.96, 5.96], [13.96, 1.01, 7.1], [7.75, 10.5, 10.79], [4.9, 3.98, 13.78], [7.84, 6.59, 14.31], [0.53, 13.77, 0.87], [13.56, 9.7, 4.38], [13.27, 5.29, 12.5], [3.07, 2.95, 8.17], [10.88, 13.45, 9.97], [7.88, 3.4, 11.73]], "Te": [[6.08, 6.84, 10.86], [8.31, 2.13, 3.91], [12.46, 14.63, 3.82], [7.16, 3.02, 8.15], [0.68, 7.62, 2.07], [6.96, 3.13, 1.71], [11.46, 2.83, 9.91], [0.97, 8.43, 11.49], [8.76, 10.65, 1.92], [11.03, 1.78, 12.47], [8.65, 6.79, 3.21], [11.2, 4.88, 0.82], [1.37, 1.29, 3.1], [8.47, 6.74, 9.54], [12.17, 2.51, 3.72], [4.66, 0.45, 2.4], [2.22, 5.99, 11.31], [0.78, 12.82, 5.34], [2.56, 9.51, 5.16], [13.01, 14.64, 12.54], [6.39, 13.2, 2.73], [5.18, 9.56, 2.13]]}}, "density": {"method": "The volume that VASP's r²SCAN+rVV10 gave after the learned potential's quench.", "known_error": "It was about 4% under the measured density in 32 chalcogenide glasses and films.", "g_per_cm3": 5.03}, "thermal_conductivity": {"method": "Calculated by the harmonic theory of Allen and Feldman, in r²SCAN+rVV10 without spin, by our plane-wave PAW DFT code. That relaxed the cell's atoms again at its volume, to 0.003 eV/Å, and found its force constants by perturbation theory, at 300 eV and Γ. They were interpolated to 4×4×4 wavevectors, with the long-ranged forces of the Born charges. A mode's diffusivity sums its couplings to the others by the heat flux, and we gave that sum's delta function a Gaussian's standard deviation of 0.33 meV, which is four spacings of the lower half of the modes. The modes have Bose–Einstein statistics, and the structure is frozen at every temperature. Anharmonicity, the long free paths of sound waves, any electrons' heat and a film's interfaces are left out.", "known_error": "It usually reads low, and it failed its check on changes. For about 35 chalcogenide glasses and films at room temperature, it gave a median of about 0.75 of the measured value, and 0.6 to 1.15 for eight in ten. Most bulk selenides read about 0.7, as did Ge₂Sb₂Te₅, the best-measured film, while one laboratory's films and two Te-rich glasses mostly read high. It followed the changes among bulk Ge–Ga–Se glasses, but among like tellurides it did worse than assuming none. Other temperatures are unchecked, and many such glasses soften or crystallise below 600 K.", "at_300_k_w_per_m_k": 0.14, "along_x_y_and_z_at_300_k_w_per_m_k": [0.126, 0.151, 0.142], "by_temperature_w_per_m_k": {"100 K": 0.129, "150 K": 0.135, "200 K": 0.138, "250 K": 0.139, "300 K": 0.14, "400 K": 0.14, "500 K": 0.141, "600 K": 0.141}}, "dielectric_response": {"method": "Perturbation theory in r²SCAN+rVV10 by our DFT code, on one shifted k-point, with the ions' part from the harmonic modes at Γ. One soft mode can dominate that part in a cell.", "known_error": "These weren't checked against measurements, and defect levels in a quenched cell's gap can inflate them. In 99 chalcogenide cells the electronic constant was a median 6% above that of a method in VASP, and the static one 9%. In this cell, the program warned that the k-points may be too few for this response.", "electronic_dielectric_constant": 10.3, "static_dielectric_constant": 20.7, "mean_born_charges_e": {"Ge": 2.31, "Sb": 3.18, "Se": -1.85, "Te": -0.87}}, "run_times": ["r²SCAN+rVV10 relaxation, perturbation theory with a field and Allen–Feldman sums in our DFT code (102 atoms): 3,794 s on 16 vCPUs (AMD EPYC)."]}